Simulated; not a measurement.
{"formula": "Cs3CeY2Se6", "space_group": "C2/m", "property": "electric field gradients and quadrupole couplings", "method": {"name": "r²SCAN+rVV10", "program": "dft", "known_error": "In our tests on 74 crystals, none a known magnet or with a U, 83 quadrupole couplings lay typically 10% from the measured ones, but small ones can be far off, and in four salts with nearly degenerate d orbitals Fe's Mössbauer splittings were mostly 1.6 to 3 times too large."}, "notes": ["The gradients are for atoms at rest. Vzz is the tensor's principal value of largest size. A coupling is the size of eQVzz/h, for the isotope's tabulated quadrupole moment Q (Stone, IAEA, INDC(NDS)-0833, 2021). A site's number counts its element's sites in the structure's order.", "Spin–orbit coupling is left out, which can move the gradients at and beside Ce. In our tests it moved some heavy elements' by next to nothing, and Bi's in Bi₂Se₃ by over half.", "The gradients are those of the magnetic state, whose order, uneven filling of the orbitals or slight distortion can give a site a gradient or an asymmetry that the structure's symmetry forbids. Where it makes a site's atoms differ, the largest is given. An NQR line leaves out the hyperfine field of that order, which would split it.", "The remaining notes are on the crystal's structure and ground state.", "r²SCAN leaves the 4f electron of trivalent Ce at the Fermi level, which can make an insulator a metal. A partly filled 4f shell has several states in r²SCAN, and a calculation can end in one that is up to 0.1 eV per atom above the lowest.", "Beside the open 4f shell of trivalent Ce, Eu or Yb, the gap in r²SCAN+rVV10 usually opens at the 4f levels, and was 4 to 8 times too narrow in our tests on five oxides.", "r²SCAN+rVV10 can choose the wrong magnetic order, or give one to a crystal that really has none."], "caution": "The crystal's structure or ground state is in some doubt; see the notes after the results.", "values": {"sites": {"Cs1": {"Vzz_1e21_V_per_m2": -14.3, "asymmetry": 0.02, "Vzz_axis": "at 39° to its shortest bond (to Se)", "isotope": "133Cs", "quadrupole_coupling_size_MHz": 1.18, "highest_NQR_line_MHz": 0.253}, "Cs2": {"Vzz_1e21_V_per_m2": -14.1, "asymmetry": 0.0, "Vzz_axis": "at 42° to its shortest bond (to Se)", "isotope": "133Cs", "quadrupole_coupling_size_MHz": 1.17, "highest_NQR_line_MHz": 0.251}, "Ce": {"Vzz_1e21_V_per_m2": null}, "Y": {"Vzz_1e21_V_per_m2": 1.48, "asymmetry": 0.05}, "Se1": {"Vzz_1e21_V_per_m2": -1.95, "asymmetry": 0.56}, "Se2": {"Vzz_1e21_V_per_m2": -1.94, "asymmetry": 0.46}}}, "structure": {"cell": {"a": 7.412, "b": 12.838, "c": 8.675, "beta": 106.56}, "sites": [["Cs", "2a", 0, 0, 0], ["Cs", "4g", 0, 0.3354, 0], ["Ce", "2d", 0, 0.5, 0.5], ["Y", "4h", 0, 0.1669, 0.5], ["Se", "4i", 0.2199, 0, 0.6876], ["Se", "8j", 0.2343, 0.3287, 0.6887]], "relaxed_in": "r²SCAN+rVV10", "starting_structure": "a calculated one from the Alexandria database"}, "ground_state": {"method": "r²SCAN+rVV10", "program": "dft", "energy_above_hull_meV_per_atom": 3, "magnetic_order": "ferromagnetic", "kind_of_order_is_decided_in_this_method": false}, "notes_on_the_results": {"notes": ["In 10²¹ V/m², Vzz comes out as +4.06 (asymmetry 0.06) at Ce. That isn't given as a value, since the f shell may be partly filled, and this calculation can't be relied on for which of its orbitals are filled.", "The remaining notes are on the crystal's structure and ground state.", "The magnetic order is undecided, since the lowest states are too close to rank with confidence. The spins lie 7.4 Å or more apart and hardly couple, so they would be paramagnetic at all but the lowest temperatures."]}, "run_times": {"this_property": ["r²SCAN+rVV10 single point with electric field gradients (12 atoms, 100 k-points, spin-polarised): 2.3 min on 16 vCPUs (Intel Xeon)."]}}